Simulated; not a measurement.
{"formula": "MnIr3Al4", "space_group": "Pmmm", "property": "magnetic ground state among collinear orders", "method": {"name": "r²SCAN", "program": "dft", "known_error": "On metals of V to Ni other than oxides and halides in our tests, it told rightly whether a magnet has a net moment or is an antiferromagnet in 82 of 96, made strong magnets' net moments 14% too large on average, and gave moments to 13 of 22 that have no magnetic order. Its competing phases and elements may have used one too. Put on one zero, their energies agreed within 0.13 meV per atom in nine of ten, but about one magnetic run in fifty ended in another state."}, "notes": ["The moments are spins alone, and a site's is that within a sphere whose radius is about 0.4 of its atom's shortest bond.", "A label such as Ir2 counts that element's sites, in the structure's order.", "The values with spin–orbit coupling rest on a further run, with no atom moved and the spins started along c. All the others leave it out.", "Moments that are too large can reverse the polarisation's sign, as they do in iron.", "In our tests r²SCAN made most magnetic metals' net moments too large, a few by over half. A weak moment can be several times too large, and even a large one may not be real."], "caution": "Some of these results are doubtful; see the notes after them.", "values": {"magnetic_order": "ferromagnetic", "kind_of_order_is_decided_in_this_method": true, "net_moment_μB_per_formula_unit": 2.83, "magnetisation_T": 0.31, "site_moments_μB": {"Mn": 3.1, "Ir2": -0.06, "Al1": -0.06}, "spin_polarisation_at_fermi_level_percent": -10, "with_spin_orbit": {"sizes_of_spin_moments_μB": {"Mn": 3.08}, "net_spin_moment_μB_per_formula_unit": 2.78}, "without_it_on_the_same_k_points": {"sizes_of_spin_moments_μB": {"Mn": 3.08}, "net_spin_moment_μB_per_formula_unit": 2.77}, "list_of_orders": [{"order": "parallel spins", "energy_meV_per_magnetic_atom": 0}, {"order": "spins opposed in none of the Mn–Mn pairs at 2.99 Å, all at 4.24 Å and all at 8.51 Å", "energy_meV_per_magnetic_atom": 10.3}, {"order": "spins opposed in none of the Mn–Mn pairs at 2.99 Å, none at 4.24 Å and all at 8.51 Å", "energy_meV_per_magnetic_atom": 10.7}, {"order": "spins opposed in half of the Mn–Mn pairs at 2.99 Å, none at 4.24 Å and none at 8.51 Å", "energy_meV_per_magnetic_atom": 100}, {"order": "spins opposed in all of the Mn–Mn pairs at 2.99 Å, all at 4.24 Å and all at 8.51 Å", "energy_meV_per_magnetic_atom": 226}]}, "structure": {"cell": {"a": 2.989, "b": 4.235, "c": 8.507}, "sites": [["Mn", "1a", 0, 0, 0], ["Ir", "1c", 0, 0, 0.5], ["Ir", "2r", 0, 0.5, 0.2488], ["Al", "1f", 0.5, 0.5, 0], ["Al", "1h", 0.5, 0.5, 0.5], ["Al", "2s", 0.5, 0, 0.2508]], "relaxed_in": "r²SCAN", "starting_structure": "a calculated one from the Alexandria database"}, "ground_state": {"method": "r²SCAN", "program": "dft", "energy_above_hull_meV_per_atom": 59}, "notes_on_the_results": {"notes": ["By their coarse meshes of k-points, the list's energies can be several meV off.", "The polarisation is averaged over about 0.1 eV, and is negative since it favours the minority spin.", "This is the lowest state found from 22 collinear starts. The list's distances and energies, per Mn, are from rougher runs with fewer k-points, on one structure close to the final one. With the two compared states relaxed and with the full k-points, the best other state lies 12.9 meV per Mn higher. The list leaves out further states, from +228 up."]}}